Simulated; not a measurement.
{"series": "A free film of polar orthorhombic (Pca2₁) ZrO2 with (110) faces, 8 layers of cations thick, at its crystal's own lattice, with both faces ended alike", "what_changes": "the ending", "about": "These values are gathered from the members' own records, and the series may have further members that aren't given here. A pair of members is compared in the methods that have both. The methods disagree on it if two put it in opposite orders, each by more than any stated margin, and it's otherwise too close to tell if one is within that margin. Signs are counted likewise. A percentage is null where the mean size is within the margin. Agreement between methods doesn't show that they're right.", "quantities": [{"quantity": "the film's gap, in eV", "methods_and_checks": [{"for": ["bare"], "about": "Single points, in VASP unless another code is named, on r²SCAN+rVV10 structures that the learned potential PET-MAD searched, at 0 K with static nuclei. One-shot HSE06 is HSE06's energy and levels on r²SCAN+rVV10's orbitals, without self-consistency. The crystals' ionisation energies in HSE06, one-shot or self-consistent, against 9 from photoemission on oxides and GaN: 7% off on average (our mark is 10%), and 3 are too large in size; the changes between them are 71% off (mark 50%), and 24 of 27 go the right way. This missed our marks. A search with twice the effort, from another seed, found a lower form, by over 0.02 J/m², in 0 of 40 bare films that keep their phase. The largest gain was 0.00 J/m², or 0% of their mean surface energy. The records give the forms so found, but a film with no such start may have missed as much. One-shot gaps are wider than self-consistent ones by 10% in TiO2, 32% in CeO2, and within 5% of them in our other compounds that had both."}, {"for": ["1 × (H2O taken up) on each face", "2 × (H2O taken up) on each face", "3 × (H2O taken up) on each face", "4 × (H2O taken up) on each face", "5 × (H2O taken up) on each face", "1 × (HF taken up) on each face", "3 × (HF taken up) on each face", "1 × (HCl taken up) on each face", "3 × (HCl taken up) on each face", "1 × (NH3 taken up) on each face", "3 × (NH3 taken up) on each face", "1 × (O replaced by NH) on each face", "3 × (O replaced by NH) on each face"], "about": "Single points, in VASP unless another code is named, on r²SCAN+rVV10 structures that the learned potential PET-MAD searched, at 0 K with static nuclei. One-shot HSE06 is HSE06's energy and levels on r²SCAN+rVV10's orbitals, without self-consistency. The crystals' ionisation energies in HSE06, one-shot or self-consistent, against 9 from photoemission on oxides and GaN: 7% off on average (our mark is 10%), and 3 are too large in size; the changes between them are 71% off (mark 50%), and 24 of 27 go the right way. This missed our marks. A search with twice the effort, from another seed, found a lower form, by over 0.02 J/m², in 3 of 34 films with an ending or moved ions that keep their phase. The largest gain was 0.09 J/m², or 8% of their mean surface energy. The records give the forms so found, but a film with no such start may have missed as much. With hydrogen on the faces, the levels depend on which of several nearly tied arrangements is lowest. In 33 of our first 94 watered films with several forms, those within 0.1 eV of each other differed by over 0.5 eV in the vacuum's step, and by up to 1.9 eV, or 30% of an ionisation energy. One-shot gaps are wider than self-consistent ones by 10% in TiO2, 32% in CeO2, and within 5% of them in our other compounds that had both."}, {"for": ["1 × (O replaced by 2 F) on each face", "2 × (O replaced by 2 F) on each face", "3 × (O replaced by 2 F) on each face", "1 × (O replaced by 2 Cl) on each face", "1 × (3 O replaced by 2 N) on each face", "1 × (O added as a peroxide) on each face", "3 × (O added as a peroxide) on each face"], "about": "Single points, in VASP unless another code is named, on r²SCAN+rVV10 structures that the learned potential PET-MAD searched, at 0 K with static nuclei. One-shot HSE06 is HSE06's energy and levels on r²SCAN+rVV10's orbitals, without self-consistency. The crystals' ionisation energies in HSE06, one-shot or self-consistent, against 9 from photoemission on oxides and GaN: 7% off on average (our mark is 10%), and 3 are too large in size; the changes between them are 71% off (mark 50%), and 24 of 27 go the right way. This missed our marks. A search with twice the effort, from another seed, found a lower form, by over 0.02 J/m², in 3 of 34 films with an ending or moved ions that keep their phase. The largest gain was 0.09 J/m², or 8% of their mean surface energy. The records give the forms so found, but a film with no such start may have missed as much. One-shot gaps are wider than self-consistent ones by 10% in TiO2, 32% in CeO2, and within 5% of them in our other compounds that had both."}], "members": [{"member": "bare", "r²SCAN+rVV10": 3.98, "one-shot HSE06": 5.18, "HSE06": 5.07}, {"member": "1 × (H2O taken up) on each face", "r²SCAN+rVV10": 4.36, "one-shot HSE06": 5.59}, {"member": "2 × (H2O taken up) on each face", "r²SCAN+rVV10": 4.56, "one-shot HSE06": 5.78}, {"member": "3 × (H2O taken up) on each face", "r²SCAN+rVV10": 4.53, "one-shot HSE06": 5.75}, {"member": "4 × (H2O taken up) on each face", "note": "Some of its molecules are on no cation, and its levels depend on how those are turned, so they aren't compared."}, {"member": "5 × (H2O taken up) on each face", "note": "Some of its molecules are on no cation, and its levels depend on how those are turned, so they aren't compared."}, {"member": "1 × (HF taken up) on each face", "r²SCAN+rVV10": 4.37, "one-shot HSE06": 5.6, "HSE06": 5.5}, {"member": "3 × (HF taken up) on each face", "r²SCAN+rVV10": 4.53, "one-shot HSE06": 5.75}, {"member": "1 × (HCl taken up) on each face", "r²SCAN+rVV10": 4.37, "one-shot HSE06": 5.59}, {"member": "3 × (HCl taken up) on each face", "r²SCAN+rVV10": 3.99, "one-shot HSE06": 5.09}, {"member": "1 × (NH3 taken up) on each face", "r²SCAN+rVV10": 4.21, "one-shot HSE06": 5.36}, {"member": "3 × (NH3 taken up) on each face", "note": "Some of its molecules are on no cation, and its levels depend on how those are turned, so they aren't compared."}, {"member": "1 × (O replaced by 2 F) on each face", "r²SCAN+rVV10": 4.35, "one-shot HSE06": 5.58}, {"member": "2 × (O replaced by 2 F) on each face", "r²SCAN+rVV10": 4.57, "one-shot HSE06": 5.79}, {"member": "3 × (O replaced by 2 F) on each face", "note": "It lies on another cut of the crystal than the one that breaks the fewest bonds, on which it ended higher or left its phase. Its cut leaves part of a rumpled layer on each face, so each of its layers here joins parts of two. Like films may lie on either cut, and a difference between them can be mainly due to that. The bare film that its change counts from lies on another cut of the crystal, so that change includes rearranging the film from one cut to the other. Its cut leaves two unlike faces.", "r²SCAN+rVV10": 4.52, "one-shot HSE06": 5.75}, {"member": "1 × (O replaced by 2 Cl) on each face", "r²SCAN+rVV10": 3.94, "one-shot HSE06": 5.07}, {"member": "1 × (O replaced by NH) on each face", "r²SCAN+rVV10": 3.79, "one-shot HSE06": 4.83, "HSE06": 4.76}, {"member": "3 × (O replaced by NH) on each face", "r²SCAN+rVV10": 3.59, "one-shot HSE06": 4.45, "HSE06": 4.26}, {"member": "1 × (3 O replaced by 2 N) on each face", "r²SCAN+rVV10": 3.87, "one-shot HSE06": 4.71, "HSE06": 4.58}, {"member": "1 × (O added as a peroxide) on each face", "r²SCAN+rVV10": 3.67, "one-shot HSE06": 4.99, "HSE06": 4.89}, {"member": "3 × (O added as a peroxide) on each face", "r²SCAN+rVV10": 3.37, "one-shot HSE06": 4.78}], "agreement": {"margin": 0.05, "all methods": {"on_each_member's_sign": {"agree": 18, "disagree": 0}, "on_each_pair's_order": {"agree": 128, "disagree": 5, "too_close_to_tell": 20}}, "one-shot HSE06 against r²SCAN+rVV10": {"on_each_member's_sign": {"agree": 18, "disagree": 0}, "on_each_pair's_order": {"agree": 128, "disagree": 5, "too_close_to_tell": 20}, "mean_difference": 1.17, "mean_absolute_difference_as_percent_of_the_mean_size": 28.3, "mean_absolute_difference_in_changes_between_members_as_percent_of_their_mean_size": 33.2}, "HSE06 against r²SCAN+rVV10": {"on_each_member's_sign": {"agree": 6, "disagree": 0}, "on_each_pair's_order": {"agree": 12, "disagree": 3}, "mean_difference": 0.965, "mean_absolute_difference_as_percent_of_the_mean_size": 24.9, "mean_absolute_difference_in_changes_between_members_as_percent_of_their_mean_size": 84.1}}}, {"quantity": "the crystal's ionisation energy through the film's faces, as their mean, in eV", "methods_and_checks": [{"for": ["bare"], "about": "Single points, in VASP unless another code is named, on r²SCAN+rVV10 structures that the learned potential PET-MAD searched, at 0 K with static nuclei. One-shot HSE06 is HSE06's energy and levels on r²SCAN+rVV10's orbitals, without self-consistency. The crystals' ionisation energies in HSE06, one-shot or self-consistent, against 9 from photoemission on oxides and GaN: 7% off on average (our mark is 10%), and 3 are too large in size; the changes between them are 71% off (mark 50%), and 24 of 27 go the right way. This missed our marks. A search with twice the effort, from another seed, found a lower form, by over 0.02 J/m², in 0 of 40 bare films that keep their phase. The largest gain was 0.00 J/m², or 0% of their mean surface energy. The records give the forms so found, but a film with no such start may have missed as much. One-shot gaps are wider than self-consistent ones by 10% in TiO2, 32% in CeO2, and within 5% of them in our other compounds that had both."}, {"for": ["1 × (H2O taken up) on each face", "2 × (H2O taken up) on each face", "3 × (H2O taken up) on each face", "4 × (H2O taken up) on each face", "5 × (H2O taken up) on each face", "1 × (HF taken up) on each face", "3 × (HF taken up) on each face", "1 × (HCl taken up) on each face", "3 × (HCl taken up) on each face", "1 × (NH3 taken up) on each face", "3 × (NH3 taken up) on each face", "1 × (O replaced by NH) on each face", "3 × (O replaced by NH) on each face"], "about": "Single points, in VASP unless another code is named, on r²SCAN+rVV10 structures that the learned potential PET-MAD searched, at 0 K with static nuclei. One-shot HSE06 is HSE06's energy and levels on r²SCAN+rVV10's orbitals, without self-consistency. The crystals' ionisation energies in HSE06, one-shot or self-consistent, against 9 from photoemission on oxides and GaN: 7% off on average (our mark is 10%), and 3 are too large in size; the changes between them are 71% off (mark 50%), and 24 of 27 go the right way. This missed our marks. A search with twice the effort, from another seed, found a lower form, by over 0.02 J/m², in 3 of 34 films with an ending or moved ions that keep their phase. The largest gain was 0.09 J/m², or 8% of their mean surface energy. The records give the forms so found, but a film with no such start may have missed as much. With hydrogen on the faces, the levels depend on which of several nearly tied arrangements is lowest. In 33 of our first 94 watered films with several forms, those within 0.1 eV of each other differed by over 0.5 eV in the vacuum's step, and by up to 1.9 eV, or 30% of an ionisation energy. One-shot gaps are wider than self-consistent ones by 10% in TiO2, 32% in CeO2, and within 5% of them in our other compounds that had both."}, {"for": ["1 × (O replaced by 2 F) on each face", "2 × (O replaced by 2 F) on each face", "3 × (O replaced by 2 F) on each face", "1 × (O replaced by 2 Cl) on each face", "1 × (3 O replaced by 2 N) on each face", "1 × (O added as a peroxide) on each face", "3 × (O added as a peroxide) on each face"], "about": "Single points, in VASP unless another code is named, on r²SCAN+rVV10 structures that the learned potential PET-MAD searched, at 0 K with static nuclei. One-shot HSE06 is HSE06's energy and levels on r²SCAN+rVV10's orbitals, without self-consistency. The crystals' ionisation energies in HSE06, one-shot or self-consistent, against 9 from photoemission on oxides and GaN: 7% off on average (our mark is 10%), and 3 are too large in size; the changes between them are 71% off (mark 50%), and 24 of 27 go the right way. This missed our marks. A search with twice the effort, from another seed, found a lower form, by over 0.02 J/m², in 3 of 34 films with an ending or moved ions that keep their phase. The largest gain was 0.09 J/m², or 8% of their mean surface energy. The records give the forms so found, but a film with no such start may have missed as much. One-shot gaps are wider than self-consistent ones by 10% in TiO2, 32% in CeO2, and within 5% of them in our other compounds that had both."}], "members": [{"member": "bare", "r²SCAN+rVV10": 6.11, "one-shot HSE06": 6.85, "HSE06": 6.78}, {"member": "1 × (H2O taken up) on each face", "r²SCAN+rVV10": 6.37, "one-shot HSE06": 7.12}, {"member": "2 × (H2O taken up) on each face", "r²SCAN+rVV10": 6.67, "one-shot HSE06": 7.42}, {"member": "3 × (H2O taken up) on each face", "r²SCAN+rVV10": 5.87, "one-shot HSE06": 6.62}, {"member": "4 × (H2O taken up) on each face", "note": "Some of its molecules are on no cation, and its levels depend on how those are turned, so they aren't compared."}, {"member": "5 × (H2O taken up) on each face", "note": "Some of its molecules are on no cation, and its levels depend on how those are turned, so they aren't compared."}, {"member": "1 × (HF taken up) on each face", "r²SCAN+rVV10": 7.53, "one-shot HSE06": 8.27, "HSE06": 8.29}, {"member": "3 × (HF taken up) on each face", "r²SCAN+rVV10": 7.87, "one-shot HSE06": 8.61}, {"member": "1 × (HCl taken up) on each face", "r²SCAN+rVV10": 8.04, "one-shot HSE06": 8.79}, {"member": "3 × (HCl taken up) on each face", "r²SCAN+rVV10": 8.66, "one-shot HSE06": 9.41}, {"member": "1 × (NH3 taken up) on each face", "r²SCAN+rVV10": 6.12, "one-shot HSE06": 6.86}, {"member": "3 × (NH3 taken up) on each face", "note": "Some of its molecules are on no cation, and its levels depend on how those are turned, so they aren't compared."}, {"member": "1 × (O replaced by 2 F) on each face", "r²SCAN+rVV10": 8.22, "one-shot HSE06": 8.96}, {"member": "2 × (O replaced by 2 F) on each face", "r²SCAN+rVV10": 9.49, "one-shot HSE06": 10.24}, {"member": "3 × (O replaced by 2 F) on each face", "note": "It lies on another cut of the crystal than the one that breaks the fewest bonds, on which it ended higher or left its phase. Its cut leaves part of a rumpled layer on each face, so each of its layers here joins parts of two. Like films may lie on either cut, and a difference between them can be mainly due to that. The bare film that its change counts from lies on another cut of the crystal, so that change includes rearranging the film from one cut to the other. Its cut leaves two unlike faces.", "r²SCAN+rVV10": 9.2, "one-shot HSE06": 9.94}, {"member": "1 × (O replaced by 2 Cl) on each face", "r²SCAN+rVV10": 8.78, "one-shot HSE06": 9.52}, {"member": "1 × (O replaced by NH) on each face", "r²SCAN+rVV10": 6.02, "one-shot HSE06": 6.77, "HSE06": 6.69}, {"member": "3 × (O replaced by NH) on each face", "r²SCAN+rVV10": 5.41, "one-shot HSE06": 6.16, "HSE06": 6.04}, {"member": "1 × (3 O replaced by 2 N) on each face", "r²SCAN+rVV10": 5.56, "one-shot HSE06": 6.31, "HSE06": 6.17}, {"member": "1 × (O added as a peroxide) on each face", "r²SCAN+rVV10": 6.63, "one-shot HSE06": 7.38, "HSE06": 7.34}, {"member": "3 × (O added as a peroxide) on each face", "r²SCAN+rVV10": 8.09, "one-shot HSE06": 8.83}], "agreement": {"margin": 0.05, "all methods": {"on_each_member's_sign": {"agree": 18, "disagree": 0}, "on_each_pair's_order": {"agree": 150, "disagree": 0, "too_close_to_tell": 3}}, "one-shot HSE06 against r²SCAN+rVV10": {"on_each_member's_sign": {"agree": 18, "disagree": 0}, "on_each_pair's_order": {"agree": 150, "disagree": 0, "too_close_to_tell": 3}, "mean_difference": 0.746, "mean_absolute_difference_as_percent_of_the_mean_size": 10.3, "mean_absolute_difference_in_changes_between_members_as_percent_of_their_mean_size": 0.3}, "HSE06 against r²SCAN+rVV10": {"on_each_member's_sign": {"agree": 6, "disagree": 0}, "on_each_pair's_order": {"agree": 15, "disagree": 0}, "mean_difference": 0.675, "mean_absolute_difference_as_percent_of_the_mean_size": 10.9, "mean_absolute_difference_in_changes_between_members_as_percent_of_their_mean_size": 7.1}}}, {"quantity": "the mean surface stress, in N/m", "methods_and_checks": [{"for": ["bare"], "about": "Single points, in VASP unless another code is named, on r²SCAN+rVV10 structures that the learned potential PET-MAD searched, at 0 K with static nuclei. One-shot HSE06 is HSE06's energy and levels on r²SCAN+rVV10's orbitals, without self-consistency. It hasn't been checked against measurements. A search with twice the effort, from another seed, found a lower form, by over 0.02 J/m², in 0 of 40 bare films that keep their phase. The largest gain was 0.00 J/m², or 0% of their mean surface energy. The records give the forms so found, but a film with no such start may have missed as much."}, {"for": ["1 × (H2O taken up) on each face", "2 × (H2O taken up) on each face", "3 × (H2O taken up) on each face", "4 × (H2O taken up) on each face", "5 × (H2O taken up) on each face", "1 × (HF taken up) on each face", "3 × (HF taken up) on each face", "1 × (HCl taken up) on each face", "3 × (HCl taken up) on each face", "1 × (NH3 taken up) on each face", "3 × (NH3 taken up) on each face", "1 × (O replaced by 2 F) on each face", "2 × (O replaced by 2 F) on each face", "3 × (O replaced by 2 F) on each face", "1 × (O replaced by 2 Cl) on each face", "1 × (O replaced by NH) on each face", "3 × (O replaced by NH) on each face", "1 × (3 O replaced by 2 N) on each face", "1 × (O added as a peroxide) on each face", "3 × (O added as a peroxide) on each face"], "about": "Single points, in VASP unless another code is named, on r²SCAN+rVV10 structures that the learned potential PET-MAD searched, at 0 K with static nuclei. One-shot HSE06 is HSE06's energy and levels on r²SCAN+rVV10's orbitals, without self-consistency. It hasn't been checked against measurements. A search with twice the effort, from another seed, found a lower form, by over 0.02 J/m², in 3 of 34 films with an ending or moved ions that keep their phase. The largest gain was 0.09 J/m², or 8% of their mean surface energy. The records give the forms so found, but a film with no such start may have missed as much."}], "members": [{"member": "bare", "r²SCAN+rVV10": -0.77}, {"member": "1 × (H2O taken up) on each face", "r²SCAN+rVV10": -0.29}, {"member": "2 × (H2O taken up) on each face", "r²SCAN+rVV10": -1.02}, {"member": "3 × (H2O taken up) on each face", "r²SCAN+rVV10": -0.42}, {"member": "4 × (H2O taken up) on each face", "note": "Some of its molecules are on no cation, and its levels depend on how those are turned, so they aren't compared.", "r²SCAN+rVV10": -0.26}, {"member": "5 × (H2O taken up) on each face", "note": "Some of its molecules are on no cation, and its levels depend on how those are turned, so they aren't compared.", "r²SCAN+rVV10": -0.98}, {"member": "1 × (HF taken up) on each face", "r²SCAN+rVV10": -0.4}, {"member": "3 × (HF taken up) on each face", "r²SCAN+rVV10": -0.13}, {"member": "1 × (HCl taken up) on each face", "r²SCAN+rVV10": -0.25}, {"member": "3 × (HCl taken up) on each face", "r²SCAN+rVV10": -1.96}, {"member": "1 × (NH3 taken up) on each face", "r²SCAN+rVV10": -0.63}, {"member": "3 × (NH3 taken up) on each face", "note": "Some of its molecules are on no cation, and its levels depend on how those are turned, so they aren't compared.", "r²SCAN+rVV10": -0.54}, {"member": "1 × (O replaced by 2 F) on each face", "r²SCAN+rVV10": 0.02}, {"member": "2 × (O replaced by 2 F) on each face", "r²SCAN+rVV10": -0.85}, {"member": "3 × (O replaced by 2 F) on each face", "note": "It lies on another cut of the crystal than the one that breaks the fewest bonds, on which it ended higher or left its phase. Its cut leaves part of a rumpled layer on each face, so each of its layers here joins parts of two. Like films may lie on either cut, and a difference between them can be mainly due to that. The bare film that its change counts from lies on another cut of the crystal, so that change includes rearranging the film from one cut to the other. Its cut leaves two unlike faces.", "r²SCAN+rVV10": -0.42}, {"member": "1 × (O replaced by 2 Cl) on each face", "r²SCAN+rVV10": -0.51}, {"member": "1 × (O replaced by NH) on each face", "r²SCAN+rVV10": -1.13}, {"member": "3 × (O replaced by NH) on each face", "r²SCAN+rVV10": 1.29}, {"member": "1 × (3 O replaced by 2 N) on each face", "r²SCAN+rVV10": -0.16}, {"member": "1 × (O added as a peroxide) on each face", "r²SCAN+rVV10": -0.72}, {"member": "3 × (O added as a peroxide) on each face", "r²SCAN+rVV10": -2.35}]}, {"quantity": "the polar shift in the film's middle, as a percentage of the crystal's", "methods_and_checks": [{"for": ["bare"], "about": "Single points, in VASP unless another code is named, on r²SCAN+rVV10 structures that the learned potential PET-MAD searched, at 0 K with static nuclei. One-shot HSE06 is HSE06's energy and levels on r²SCAN+rVV10's orbitals, without self-consistency. It hasn't been checked against measurements. A search with twice the effort, from another seed, found a lower form, by over 0.02 J/m², in 0 of 40 bare films that keep their phase. The largest gain was 0.00 J/m², or 0% of their mean surface energy. The records give the forms so found, but a film with no such start may have missed as much."}, {"for": ["1 × (H2O taken up) on each face", "2 × (H2O taken up) on each face", "3 × (H2O taken up) on each face", "4 × (H2O taken up) on each face", "5 × (H2O taken up) on each face", "1 × (HF taken up) on each face", "3 × (HF taken up) on each face", "1 × (HCl taken up) on each face", "3 × (HCl taken up) on each face", "1 × (NH3 taken up) on each face", "3 × (NH3 taken up) on each face", "1 × (O replaced by NH) on each face", "3 × (O replaced by NH) on each face"], "about": "Single points, in VASP unless another code is named, on r²SCAN+rVV10 structures that the learned potential PET-MAD searched, at 0 K with static nuclei. One-shot HSE06 is HSE06's energy and levels on r²SCAN+rVV10's orbitals, without self-consistency. It hasn't been checked against measurements. A search with twice the effort, from another seed, found a lower form, by over 0.02 J/m², in 3 of 34 films with an ending or moved ions that keep their phase. The largest gain was 0.09 J/m², or 8% of their mean surface energy. The records give the forms so found, but a film with no such start may have missed as much. With hydrogen on the faces, the levels depend on which of several nearly tied arrangements is lowest. In 33 of our first 94 watered films with several forms, those within 0.1 eV of each other differed by over 0.5 eV in the vacuum's step, and by up to 1.9 eV, or 30% of an ionisation energy."}, {"for": ["1 × (O replaced by 2 F) on each face", "2 × (O replaced by 2 F) on each face", "3 × (O replaced by 2 F) on each face", "1 × (O replaced by 2 Cl) on each face", "1 × (3 O replaced by 2 N) on each face", "1 × (O added as a peroxide) on each face", "3 × (O added as a peroxide) on each face"], "about": "Single points, in VASP unless another code is named, on r²SCAN+rVV10 structures that the learned potential PET-MAD searched, at 0 K with static nuclei. One-shot HSE06 is HSE06's energy and levels on r²SCAN+rVV10's orbitals, without self-consistency. It hasn't been checked against measurements. A search with twice the effort, from another seed, found a lower form, by over 0.02 J/m², in 3 of 34 films with an ending or moved ions that keep their phase. The largest gain was 0.09 J/m², or 8% of their mean surface energy. The records give the forms so found, but a film with no such start may have missed as much."}], "members": [{"member": "bare", "r²SCAN+rVV10": 98.0}, {"member": "1 × (H2O taken up) on each face", "r²SCAN+rVV10": 94.0}, {"member": "2 × (H2O taken up) on each face", "r²SCAN+rVV10": 95.0}, {"member": "3 × (H2O taken up) on each face", "r²SCAN+rVV10": 96.0}, {"member": "4 × (H2O taken up) on each face", "note": "Some of its molecules are on no cation, and its levels depend on how those are turned, so they aren't compared.", "r²SCAN+rVV10": 96.0}, {"member": "5 × (H2O taken up) on each face", "note": "Some of its molecules are on no cation, and its levels depend on how those are turned, so they aren't compared.", "r²SCAN+rVV10": 95.0}, {"member": "1 × (HF taken up) on each face", "r²SCAN+rVV10": 94.0}, {"member": "3 × (HF taken up) on each face", "r²SCAN+rVV10": 94.0}, {"member": "1 × (HCl taken up) on each face", "r²SCAN+rVV10": 94.0}, {"member": "3 × (HCl taken up) on each face", "r²SCAN+rVV10": 89.0}, {"member": "1 × (NH3 taken up) on each face", "r²SCAN+rVV10": 96.0}, {"member": "3 × (NH3 taken up) on each face", "note": "Some of its molecules are on no cation, and its levels depend on how those are turned, so they aren't compared.", "r²SCAN+rVV10": 97.0}, {"member": "1 × (O replaced by 2 F) on each face", "r²SCAN+rVV10": 92.0}, {"member": "2 × (O replaced by 2 F) on each face", "r²SCAN+rVV10": 88.0}, {"member": "3 × (O replaced by 2 F) on each face", "note": "It lies on another cut of the crystal than the one that breaks the fewest bonds, on which it ended higher or left its phase. Its cut leaves part of a rumpled layer on each face, so each of its layers here joins parts of two. Like films may lie on either cut, and a difference between them can be mainly due to that. The bare film that its change counts from lies on another cut of the crystal, so that change includes rearranging the film from one cut to the other. Its cut leaves two unlike faces.", "r²SCAN+rVV10": 93.0}, {"member": "1 × (O replaced by 2 Cl) on each face", "r²SCAN+rVV10": 90.0}, {"member": "1 × (O replaced by NH) on each face", "r²SCAN+rVV10": 98.0}, {"member": "3 × (O replaced by NH) on each face", "r²SCAN+rVV10": 76.0}, {"member": "1 × (3 O replaced by 2 N) on each face", "r²SCAN+rVV10": 81.0}, {"member": "1 × (O added as a peroxide) on each face", "r²SCAN+rVV10": 84.0}, {"member": "3 × (O added as a peroxide) on each face", "r²SCAN+rVV10": 97.0}]}, {"quantity": "the mean surface energy of its two faces, against free H2O at 0 K, in J/m²", "methods_and_checks": ["Single points, in VASP unless another code is named, on r²SCAN+rVV10 structures that the learned potential PET-MAD searched, at 0 K with static nuclei. One-shot HSE06 is HSE06's energy and levels on r²SCAN+rVV10's orbitals, without self-consistency. r²SCAN+rVV10's adsorption energies of water, with no vibrations, against 10 heats measured on oxides' powders: 39% off on average (our mark is 25%), and 10 are too large in size; the changes between them are 59% off (mark 50%), and 26 of 33 go the right way. This missed our marks. r²SCAN+rVV10's adsorption energies of water and ammonia, with no vibrations, against 6 from thermal desorption off single faces of TiO2 and MgO: 24% off on average (our mark is 25%), and 5 are too large in size; the changes between them are 40% off (mark 50%), and 6 of 6 go the right way. This met our marks. r²SCAN+rVV10's surface energies with water, against 7 measured on powders: 62% off on average (our mark is 25%), and 0 are too large in size; the changes between them are 92% off (mark 50%), and 13 of 17 go the right way. This missed our marks. A search with twice the effort, from another seed, found a lower form, by over 0.02 J/m², in 3 of 34 films with an ending or moved ions that keep their phase. The largest gain was 0.09 J/m², or 8% of their mean surface energy. The records give the forms so found, but a film with no such start may have missed as much."], "members": [{"member": "1 × (H2O taken up) on each face", "r²SCAN+rVV10": 0.939, "r²SCAN": 0.756, "PBEsol": 0.698, "LDA": 0.766, "one-shot HSE06": 0.676}, {"member": "2 × (H2O taken up) on each face", "r²SCAN+rVV10": 0.198, "r²SCAN": 0.075, "PBEsol": 0.071, "LDA": -0.016, "one-shot HSE06": 0.067}, {"member": "3 × (H2O taken up) on each face", "r²SCAN+rVV10": -0.319, "r²SCAN": -0.366, "PBEsol": -0.408, "LDA": -0.705, "one-shot HSE06": -0.266}, {"member": "4 × (H2O taken up) on each face", "note": "Some of its molecules are on no cation, and its levels depend on how those are turned, so they aren't compared.", "r²SCAN+rVV10": -0.67, "r²SCAN": -0.658, "PBEsol": -0.712, "LDA": -1.146, "one-shot HSE06": -0.484}, {"member": "5 × (H2O taken up) on each face", "note": "Some of its molecules are on no cation, and its levels depend on how those are turned, so they aren't compared.", "r²SCAN+rVV10": -0.945, "r²SCAN": -0.894, "PBEsol": -1.002, "LDA": -1.584, "one-shot HSE06": -0.685}], "agreement": {"margin": 0.02, "all methods": {"on_each_member's_sign": {"agree": 4, "disagree": 0, "too_close_to_tell": 1}, "on_each_pair's_order": {"agree": 10, "disagree": 0}}, "r²SCAN against r²SCAN+rVV10": {"on_each_member's_sign": {"agree": 5, "disagree": 0}, "on_each_pair's_order": {"agree": 10, "disagree": 0}, "mean_difference": -0.058, "mean_absolute_difference_as_percent_of_the_mean_size": 13.5, "mean_absolute_difference_in_changes_between_members_as_percent_of_their_mean_size": 13.0}, "PBEsol against r²SCAN+rVV10": {"on_each_member's_sign": {"agree": 5, "disagree": 0}, "on_each_pair's_order": {"agree": 10, "disagree": 0}, "mean_difference": -0.111, "mean_absolute_difference_as_percent_of_the_mean_size": 18.1, "mean_absolute_difference_in_changes_between_members_as_percent_of_their_mean_size": 10.1}, "LDA against r²SCAN+rVV10": {"on_each_member's_sign": {"agree": 4, "disagree": 0, "too_close_to_tell": 1}, "on_each_pair's_order": {"agree": 10, "disagree": 0}, "mean_difference": -0.378, "mean_absolute_difference_as_percent_of_the_mean_size": 61.5, "mean_absolute_difference_in_changes_between_members_as_percent_of_their_mean_size": 25.8}, "one-shot HSE06 against r²SCAN+rVV10": {"on_each_member's_sign": {"agree": 5, "disagree": 0}, "on_each_pair's_order": {"agree": 10, "disagree": 0}, "mean_difference": 0.021, "mean_absolute_difference_as_percent_of_the_mean_size": 29.1, "mean_absolute_difference_in_changes_between_members_as_percent_of_their_mean_size": 29.4}}}, {"quantity": "the film's energy over the compound's usual crystal, against free H2O at 0 K, in meV per cation", "methods_and_checks": ["Single points, in VASP unless another code is named, on r²SCAN+rVV10 structures that the learned potential PET-MAD searched, at 0 K with static nuclei. One-shot HSE06 is HSE06's energy and levels on r²SCAN+rVV10's orbitals, without self-consistency. r²SCAN+rVV10's adsorption energies of water, with no vibrations, against 10 heats measured on oxides' powders: 39% off on average (our mark is 25%), and 10 are too large in size; the changes between them are 59% off (mark 50%), and 26 of 33 go the right way. This missed our marks. r²SCAN+rVV10's adsorption energies of water and ammonia, with no vibrations, against 6 from thermal desorption off single faces of TiO2 and MgO: 24% off on average (our mark is 25%), and 5 are too large in size; the changes between them are 40% off (mark 50%), and 6 of 6 go the right way. This met our marks. r²SCAN+rVV10's surface energies with water, against 7 measured on powders: 62% off on average (our mark is 25%), and 0 are too large in size; the changes between them are 92% off (mark 50%), and 13 of 17 go the right way. This missed our marks. A search with twice the effort, from another seed, found a lower form, by over 0.02 J/m², in 3 of 34 films with an ending or moved ions that keep their phase. The largest gain was 0.09 J/m², or 8% of their mean surface energy. The records give the forms so found, but a film with no such start may have missed as much."], "members": [{"member": "1 × (H2O taken up) on each face", "r²SCAN+rVV10": 307.1, "r²SCAN": 269.1, "PBEsol": 254.6, "LDA": 262.2, "one-shot HSE06": 258.4}, {"member": "2 × (H2O taken up) on each face", "r²SCAN+rVV10": 92.1, "r²SCAN": 71.6, "PBEsol": 72.8, "LDA": 35.4, "one-shot HSE06": 81.7}, {"member": "3 × (H2O taken up) on each face", "r²SCAN+rVV10": -57.8, "r²SCAN": -56.3, "PBEsol": -65.9, "LDA": -164.4, "one-shot HSE06": -14.7}, {"member": "4 × (H2O taken up) on each face", "note": "Some of its molecules are on no cation, and its levels depend on how those are turned, so they aren't compared.", "r²SCAN+rVV10": -159.6, "r²SCAN": -140.9, "PBEsol": -154.1, "LDA": -292.3, "one-shot HSE06": -78.0}, {"member": "5 × (H2O taken up) on each face", "note": "Some of its molecules are on no cation, and its levels depend on how those are turned, so they aren't compared.", "r²SCAN+rVV10": -239.2, "r²SCAN": -209.4, "PBEsol": -238.2, "LDA": -419.3, "one-shot HSE06": -136.4}], "agreement": {"margin": 3.0, "all methods": {"on_each_member's_sign": {"agree": 5, "disagree": 0}, "on_each_pair's_order": {"agree": 10, "disagree": 0}}, "r²SCAN against r²SCAN+rVV10": {"on_each_member's_sign": {"agree": 5, "disagree": 0}, "on_each_pair's_order": {"agree": 10, "disagree": 0}, "mean_difference": -1.7, "mean_absolute_difference_as_percent_of_the_mean_size": 12.7, "mean_absolute_difference_in_changes_between_members_as_percent_of_their_mean_size": 13.0}, "PBEsol against r²SCAN+rVV10": {"on_each_member's_sign": {"agree": 5, "disagree": 0}, "on_each_pair's_order": {"agree": 10, "disagree": 0}, "mean_difference": -14.7, "mean_absolute_difference_as_percent_of_the_mean_size": 10.1, "mean_absolute_difference_in_changes_between_members_as_percent_of_their_mean_size": 10.1}, "LDA against r²SCAN+rVV10": {"on_each_member's_sign": {"agree": 5, "disagree": 0}, "on_each_pair's_order": {"agree": 10, "disagree": 0}, "mean_difference": -104.0, "mean_absolute_difference_as_percent_of_the_mean_size": 60.9, "mean_absolute_difference_in_changes_between_members_as_percent_of_their_mean_size": 25.8}, "one-shot HSE06 against r²SCAN+rVV10": {"on_each_member's_sign": {"agree": 5, "disagree": 0}, "on_each_pair's_order": {"agree": 10, "disagree": 0}, "mean_difference": 33.7, "mean_absolute_difference_as_percent_of_the_mean_size": 33.5, "mean_absolute_difference_in_changes_between_members_as_percent_of_their_mean_size": 29.4}}}, {"quantity": "the energy of the change from the bare film, against free H2O at 0 K, in eV for each (H2O taken up)", "methods_and_checks": ["Single points, in VASP unless another code is named, on r²SCAN+rVV10 structures that the learned potential PET-MAD searched, at 0 K with static nuclei. One-shot HSE06 is HSE06's energy and levels on r²SCAN+rVV10's orbitals, without self-consistency. r²SCAN+rVV10's adsorption energies of water, with no vibrations, against 10 heats measured on oxides' powders: 39% off on average (our mark is 25%), and 10 are too large in size; the changes between them are 59% off (mark 50%), and 26 of 33 go the right way. This missed our marks. r²SCAN+rVV10's adsorption energies of water and ammonia, with no vibrations, against 6 from thermal desorption off single faces of TiO2 and MgO: 24% off on average (our mark is 25%), and 5 are too large in size; the changes between them are 40% off (mark 50%), and 6 of 6 go the right way. This met our marks. r²SCAN+rVV10's surface energies with water, against 7 measured on powders: 62% off on average (our mark is 25%), and 0 are too large in size; the changes between them are 92% off (mark 50%), and 13 of 17 go the right way. This missed our marks. A search with twice the effort, from another seed, found a lower form, by over 0.02 J/m², in 3 of 34 films with an ending or moved ions that keep their phase. The largest gain was 0.09 J/m², or 8% of their mean surface energy. The records give the forms so found, but a film with no such start may have missed as much."], "members": [{"member": "1 × (H2O taken up) on each face", "r²SCAN+rVV10": -2.194, "r²SCAN": -2.084, "PBEsol": -1.923, "LDA": -2.219, "one-shot HSE06": -1.985}, {"member": "2 × (H2O taken up) on each face", "r²SCAN+rVV10": -1.957, "r²SCAN": -1.832, "PBEsol": -1.689, "LDA": -2.017, "one-shot HSE06": -1.699}, {"member": "3 × (H2O taken up) on each face", "r²SCAN+rVV10": -1.705, "r²SCAN": -1.562, "PBEsol": -1.496, "LDA": -1.877, "one-shot HSE06": -1.39}, {"member": "4 × (H2O taken up) on each face", "note": "Some of its molecules are on no cation, and its levels depend on how those are turned, so they aren't compared.", "r²SCAN+rVV10": -1.482, "r²SCAN": -1.341, "PBEsol": -1.298, "LDA": -1.664, "one-shot HSE06": -1.169}, {"member": "5 × (H2O taken up) on each face", "note": "Some of its molecules are on no cation, and its levels depend on how those are turned, so they aren't compared.", "r²SCAN+rVV10": -1.313, "r²SCAN": -1.182, "PBEsol": -1.173, "LDA": -1.534, "one-shot HSE06": -1.029}], "agreement": {"margin": 0.03, "all methods": {"on_each_member's_sign": {"agree": 5, "disagree": 0}, "on_each_pair's_order": {"agree": 10, "disagree": 0}}, "r²SCAN against r²SCAN+rVV10": {"on_each_member's_sign": {"agree": 5, "disagree": 0}, "on_each_pair's_order": {"agree": 10, "disagree": 0}, "mean_difference": 0.13, "mean_absolute_difference_as_percent_of_the_mean_size": 7.5, "mean_absolute_difference_in_changes_between_members_as_percent_of_their_mean_size": 3.7}, "PBEsol against r²SCAN+rVV10": {"on_each_member's_sign": {"agree": 5, "disagree": 0}, "on_each_pair's_order": {"agree": 10, "disagree": 0}, "mean_difference": 0.214, "mean_absolute_difference_as_percent_of_the_mean_size": 12.4, "mean_absolute_difference_in_changes_between_members_as_percent_of_their_mean_size": 15.5}, "LDA against r²SCAN+rVV10": {"on_each_member's_sign": {"agree": 5, "disagree": 0}, "on_each_pair's_order": {"agree": 10, "disagree": 0}, "mean_difference": -0.132, "mean_absolute_difference_as_percent_of_the_mean_size": 7.6, "mean_absolute_difference_in_changes_between_members_as_percent_of_their_mean_size": 23.0}, "one-shot HSE06 against r²SCAN+rVV10": {"on_each_member's_sign": {"agree": 5, "disagree": 0}, "on_each_pair's_order": {"agree": 10, "disagree": 0}, "mean_difference": 0.276, "mean_absolute_difference_as_percent_of_the_mean_size": 15.9, "mean_absolute_difference_in_changes_between_members_as_percent_of_their_mean_size": 11.9}}}, {"quantity": "the mean surface energy of its two faces, against free HF at 0 K, in J/m²", "methods_and_checks": ["Single points, in VASP unless another code is named, on r²SCAN+rVV10 structures that the learned potential PET-MAD searched, at 0 K with static nuclei. One-shot HSE06 is HSE06's energy and levels on r²SCAN+rVV10's orbitals, without self-consistency. It hasn't been checked against measurements. A search with twice the effort, from another seed, found a lower form, by over 0.02 J/m², in 3 of 34 films with an ending or moved ions that keep their phase. The largest gain was 0.09 J/m², or 8% of their mean surface energy. The records give the forms so found, but a film with no such start may have missed as much."], "members": [{"member": "1 × (HF taken up) on each face", "r²SCAN+rVV10": 0.671, "r²SCAN": 0.475, "PBEsol": 0.439, "LDA": 0.523, "one-shot HSE06": 0.4, "HSE06": 0.397}, {"member": "3 × (HF taken up) on each face", "r²SCAN+rVV10": -0.971, "r²SCAN": -1.07, "PBEsol": -0.984, "LDA": -1.19, "one-shot HSE06": -0.968}], "agreement": {"margin": 0.02, "all methods": {"on_each_member's_sign": {"agree": 2, "disagree": 0}, "on_each_pair's_order": {"agree": 1, "disagree": 0}}, "r²SCAN against r²SCAN+rVV10": {"on_each_member's_sign": {"agree": 2, "disagree": 0}, "on_each_pair's_order": {"agree": 1, "disagree": 0}, "mean_difference": -0.148, "mean_absolute_difference_as_percent_of_the_mean_size": 18.0, "mean_absolute_difference_in_changes_between_members_as_percent_of_their_mean_size": 5.9}, "PBEsol against r²SCAN+rVV10": {"on_each_member's_sign": {"agree": 2, "disagree": 0}, "on_each_pair's_order": {"agree": 1, "disagree": 0}, "mean_difference": -0.123, "mean_absolute_difference_as_percent_of_the_mean_size": 14.9, "mean_absolute_difference_in_changes_between_members_as_percent_of_their_mean_size": 13.3}, "LDA against r²SCAN+rVV10": {"on_each_member's_sign": {"agree": 2, "disagree": 0}, "on_each_pair's_order": {"agree": 1, "disagree": 0}, "mean_difference": -0.183, "mean_absolute_difference_as_percent_of_the_mean_size": 22.4, "mean_absolute_difference_in_changes_between_members_as_percent_of_their_mean_size": 4.3}, "one-shot HSE06 against r²SCAN+rVV10": {"on_each_member's_sign": {"agree": 2, "disagree": 0}, "on_each_pair's_order": {"agree": 1, "disagree": 0}, "mean_difference": -0.134, "mean_absolute_difference_as_percent_of_the_mean_size": 16.7, "mean_absolute_difference_in_changes_between_members_as_percent_of_their_mean_size": 16.7}}}, {"quantity": "the film's energy over the compound's usual crystal, against free HF at 0 K, in meV per cation", "methods_and_checks": ["Single points, in VASP unless another code is named, on r²SCAN+rVV10 structures that the learned potential PET-MAD searched, at 0 K with static nuclei. One-shot HSE06 is HSE06's energy and levels on r²SCAN+rVV10's orbitals, without self-consistency. It hasn't been checked against measurements. A search with twice the effort, from another seed, found a lower form, by over 0.02 J/m², in 3 of 34 films with an ending or moved ions that keep their phase. The largest gain was 0.09 J/m², or 8% of their mean surface energy. The records give the forms so found, but a film with no such start may have missed as much."], "members": [{"member": "1 × (HF taken up) on each face", "r²SCAN+rVV10": 229.2, "r²SCAN": 187.8, "PBEsol": 179.6, "LDA": 191.8, "one-shot HSE06": 178.4, "HSE06": 177.9}, {"member": "3 × (HF taken up) on each face", "r²SCAN+rVV10": -246.7, "r²SCAN": -260.3, "PBEsol": -233.2, "LDA": -305.1, "one-shot HSE06": -218.3}], "agreement": {"margin": 3.0, "all methods": {"on_each_member's_sign": {"agree": 2, "disagree": 0}, "on_each_pair's_order": {"agree": 1, "disagree": 0}}, "r²SCAN against r²SCAN+rVV10": {"on_each_member's_sign": {"agree": 2, "disagree": 0}, "on_each_pair's_order": {"agree": 1, "disagree": 0}, "mean_difference": -27.5, "mean_absolute_difference_as_percent_of_the_mean_size": 11.6, "mean_absolute_difference_in_changes_between_members_as_percent_of_their_mean_size": 5.8}, "PBEsol against r²SCAN+rVV10": {"on_each_member's_sign": {"agree": 2, "disagree": 0}, "on_each_pair's_order": {"agree": 1, "disagree": 0}, "mean_difference": -18.0, "mean_absolute_difference_as_percent_of_the_mean_size": 13.3, "mean_absolute_difference_in_changes_between_members_as_percent_of_their_mean_size": 13.3}, "LDA against r²SCAN+rVV10": {"on_each_member's_sign": {"agree": 2, "disagree": 0}, "on_each_pair's_order": {"agree": 1, "disagree": 0}, "mean_difference": -47.9, "mean_absolute_difference_as_percent_of_the_mean_size": 20.1, "mean_absolute_difference_in_changes_between_members_as_percent_of_their_mean_size": 4.4}, "one-shot HSE06 against r²SCAN+rVV10": {"on_each_member's_sign": {"agree": 2, "disagree": 0}, "on_each_pair's_order": {"agree": 1, "disagree": 0}, "mean_difference": -11.2, "mean_absolute_difference_as_percent_of_the_mean_size": 16.6, "mean_absolute_difference_in_changes_between_members_as_percent_of_their_mean_size": 16.6}}}, {"quantity": "the energy of the change from the bare film, against free HF at 0 K, in eV for each (HF taken up)", "methods_and_checks": ["Single points, in VASP unless another code is named, on r²SCAN+rVV10 structures that the learned potential PET-MAD searched, at 0 K with static nuclei. One-shot HSE06 is HSE06's energy and levels on r²SCAN+rVV10's orbitals, without self-consistency. It hasn't been checked against measurements. A search with twice the effort, from another seed, found a lower form, by over 0.02 J/m², in 3 of 34 films with an ending or moved ions that keep their phase. The largest gain was 0.09 J/m², or 8% of their mean surface energy. The records give the forms so found, but a film with no such start may have missed as much."], "members": [{"member": "1 × (HF taken up) on each face", "r²SCAN+rVV10": -2.818, "r²SCAN": -2.734, "PBEsol": -2.523, "LDA": -2.782, "one-shot HSE06": -2.625, "HSE06": -2.627}, {"member": "3 × (HF taken up) on each face", "r²SCAN+rVV10": -2.208, "r²SCAN": -2.106, "PBEsol": -1.942, "LDA": -2.252, "one-shot HSE06": -1.933}], "agreement": {"margin": 0.03, "all methods": {"on_each_member's_sign": {"agree": 2, "disagree": 0}, "on_each_pair's_order": {"agree": 1, "disagree": 0}}, "r²SCAN against r²SCAN+rVV10": {"on_each_member's_sign": {"agree": 2, "disagree": 0}, "on_each_pair's_order": {"agree": 1, "disagree": 0}, "mean_difference": 0.093, "mean_absolute_difference_as_percent_of_the_mean_size": 3.7, "mean_absolute_difference_in_changes_between_members_as_percent_of_their_mean_size": 3.0}, "PBEsol against r²SCAN+rVV10": {"on_each_member's_sign": {"agree": 2, "disagree": 0}, "on_each_pair's_order": {"agree": 1, "disagree": 0}, "mean_difference": 0.281, "mean_absolute_difference_as_percent_of_the_mean_size": 11.2, "mean_absolute_difference_in_changes_between_members_as_percent_of_their_mean_size": 4.8}, "LDA against r²SCAN+rVV10": {"on_each_member's_sign": {"agree": 2, "disagree": 0}, "on_each_pair's_order": {"agree": 1, "disagree": 0}, "mean_difference": -0.004, "mean_absolute_difference_as_percent_of_the_mean_size": 1.6, "mean_absolute_difference_in_changes_between_members_as_percent_of_their_mean_size": 13.1}, "one-shot HSE06 against r²SCAN+rVV10": {"on_each_member's_sign": {"agree": 2, "disagree": 0}, "on_each_pair's_order": {"agree": 1, "disagree": 0}, "mean_difference": 0.234, "mean_absolute_difference_as_percent_of_the_mean_size": 9.3, "mean_absolute_difference_in_changes_between_members_as_percent_of_their_mean_size": 13.4}}}, {"quantity": "the mean surface energy of its two faces, against free HCl at 0 K, in J/m²", "methods_and_checks": ["Single points, in VASP unless another code is named, on r²SCAN+rVV10 structures that the learned potential PET-MAD searched, at 0 K with static nuclei. One-shot HSE06 is HSE06's energy and levels on r²SCAN+rVV10's orbitals, without self-consistency. It hasn't been checked against measurements. A search with twice the effort, from another seed, found a lower form, by over 0.02 J/m², in 3 of 34 films with an ending or moved ions that keep their phase. The largest gain was 0.09 J/m², or 8% of their mean surface energy. The records give the forms so found, but a film with no such start may have missed as much."], "members": [{"member": "1 × (HCl taken up) on each face", "r²SCAN+rVV10": 0.704, "r²SCAN": 0.536, "PBEsol": 0.496, "LDA": 0.579, "one-shot HSE06": 0.451}, {"member": "3 × (HCl taken up) on each face", "r²SCAN+rVV10": -0.388, "r²SCAN": -0.364, "PBEsol": -0.424, "LDA": -0.697, "one-shot HSE06": -0.288}], "agreement": {"margin": 0.02, "all methods": {"on_each_member's_sign": {"agree": 2, "disagree": 0}, "on_each_pair's_order": {"agree": 1, "disagree": 0}}, "r²SCAN against r²SCAN+rVV10": {"on_each_member's_sign": {"agree": 2, "disagree": 0}, "on_each_pair's_order": {"agree": 1, "disagree": 0}, "mean_difference": -0.072, "mean_absolute_difference_as_percent_of_the_mean_size": 17.6, "mean_absolute_difference_in_changes_between_members_as_percent_of_their_mean_size": 17.6}, "PBEsol against r²SCAN+rVV10": {"on_each_member's_sign": {"agree": 2, "disagree": 0}, "on_each_pair's_order": {"agree": 1, "disagree": 0}, "mean_difference": -0.122, "mean_absolute_difference_as_percent_of_the_mean_size": 22.3, "mean_absolute_difference_in_changes_between_members_as_percent_of_their_mean_size": 15.8}, "LDA against r²SCAN+rVV10": {"on_each_member's_sign": {"agree": 2, "disagree": 0}, "on_each_pair's_order": {"agree": 1, "disagree": 0}, "mean_difference": -0.217, "mean_absolute_difference_as_percent_of_the_mean_size": 39.7, "mean_absolute_difference_in_changes_between_members_as_percent_of_their_mean_size": 16.8}, "one-shot HSE06 against r²SCAN+rVV10": {"on_each_member's_sign": {"agree": 2, "disagree": 0}, "on_each_pair's_order": {"agree": 1, "disagree": 0}, "mean_difference": -0.0765, "mean_absolute_difference_as_percent_of_the_mean_size": 32.3, "mean_absolute_difference_in_changes_between_members_as_percent_of_their_mean_size": 32.3}}}, {"quantity": "the film's energy over the compound's usual crystal, against free HCl at 0 K, in meV per cation", "methods_and_checks": ["Single points, in VASP unless another code is named, on r²SCAN+rVV10 structures that the learned potential PET-MAD searched, at 0 K with static nuclei. One-shot HSE06 is HSE06's energy and levels on r²SCAN+rVV10's orbitals, without self-consistency. It hasn't been checked against measurements. A search with twice the effort, from another seed, found a lower form, by over 0.02 J/m², in 3 of 34 films with an ending or moved ions that keep their phase. The largest gain was 0.09 J/m², or 8% of their mean surface energy. The records give the forms so found, but a film with no such start may have missed as much."], "members": [{"member": "1 × (HCl taken up) on each face", "r²SCAN+rVV10": 238.8, "r²SCAN": 205.4, "PBEsol": 196.2, "LDA": 208.0, "one-shot HSE06": 193.2}, {"member": "3 × (HCl taken up) on each face", "r²SCAN+rVV10": -77.8, "r²SCAN": -55.7, "PBEsol": -70.8, "LDA": -162.1, "one-shot HSE06": -21.1}], "agreement": {"margin": 3.0, "all methods": {"on_each_member's_sign": {"agree": 2, "disagree": 0}, "on_each_pair's_order": {"agree": 1, "disagree": 0}}, "r²SCAN against r²SCAN+rVV10": {"on_each_member's_sign": {"agree": 2, "disagree": 0}, "on_each_pair's_order": {"agree": 1, "disagree": 0}, "mean_difference": -5.65, "mean_absolute_difference_as_percent_of_the_mean_size": 17.5, "mean_absolute_difference_in_changes_between_members_as_percent_of_their_mean_size": 17.5}, "PBEsol against r²SCAN+rVV10": {"on_each_member's_sign": {"agree": 2, "disagree": 0}, "on_each_pair's_order": {"agree": 1, "disagree": 0}, "mean_difference": -17.8, "mean_absolute_difference_as_percent_of_the_mean_size": 15.7, "mean_absolute_difference_in_changes_between_members_as_percent_of_their_mean_size": 15.7}, "LDA against r²SCAN+rVV10": {"on_each_member's_sign": {"agree": 2, "disagree": 0}, "on_each_pair's_order": {"agree": 1, "disagree": 0}, "mean_difference": -57.6, "mean_absolute_difference_as_percent_of_the_mean_size": 36.4, "mean_absolute_difference_in_changes_between_members_as_percent_of_their_mean_size": 16.9}, "one-shot HSE06 against r²SCAN+rVV10": {"on_each_member's_sign": {"agree": 2, "disagree": 0}, "on_each_pair's_order": {"agree": 1, "disagree": 0}, "mean_difference": 5.55, "mean_absolute_difference_as_percent_of_the_mean_size": 32.3, "mean_absolute_difference_in_changes_between_members_as_percent_of_their_mean_size": 32.3}}}, {"quantity": "the energy of the change from the bare film, against free HCl at 0 K, in eV for each (HCl taken up)", "methods_and_checks": ["Single points, in VASP unless another code is named, on r²SCAN+rVV10 structures that the learned potential PET-MAD searched, at 0 K with static nuclei. One-shot HSE06 is HSE06's energy and levels on r²SCAN+rVV10's orbitals, without self-consistency. It hasn't been checked against measurements. A search with twice the effort, from another seed, found a lower form, by over 0.02 J/m², in 3 of 34 films with an ending or moved ions that keep their phase. The largest gain was 0.09 J/m², or 8% of their mean surface energy. The records give the forms so found, but a film with no such start may have missed as much."], "members": [{"member": "1 × (HCl taken up) on each face", "r²SCAN+rVV10": -2.741, "r²SCAN": -2.593, "PBEsol": -2.39, "LDA": -2.653, "one-shot HSE06": -2.506}, {"member": "3 × (HCl taken up) on each face", "r²SCAN+rVV10": -1.758, "r²SCAN": -1.561, "PBEsol": -1.509, "LDA": -1.871, "one-shot HSE06": -1.407}], "agreement": {"margin": 0.03, "all methods": {"on_each_member's_sign": {"agree": 2, "disagree": 0}, "on_each_pair's_order": {"agree": 1, "disagree": 0}}, "r²SCAN against r²SCAN+rVV10": {"on_each_member's_sign": {"agree": 2, "disagree": 0}, "on_each_pair's_order": {"agree": 1, "disagree": 0}, "mean_difference": 0.173, "mean_absolute_difference_as_percent_of_the_mean_size": 7.7, "mean_absolute_difference_in_changes_between_members_as_percent_of_their_mean_size": 5.0}, "PBEsol against r²SCAN+rVV10": {"on_each_member's_sign": {"agree": 2, "disagree": 0}, "on_each_pair's_order": {"agree": 1, "disagree": 0}, "mean_difference": 0.3, "mean_absolute_difference_as_percent_of_the_mean_size": 13.3, "mean_absolute_difference_in_changes_between_members_as_percent_of_their_mean_size": 10.4}, "LDA against r²SCAN+rVV10": {"on_each_member's_sign": {"agree": 2, "disagree": 0}, "on_each_pair's_order": {"agree": 1, "disagree": 0}, "mean_difference": -0.0125, "mean_absolute_difference_as_percent_of_the_mean_size": 4.5, "mean_absolute_difference_in_changes_between_members_as_percent_of_their_mean_size": 20.4}, "one-shot HSE06 against r²SCAN+rVV10": {"on_each_member's_sign": {"agree": 2, "disagree": 0}, "on_each_pair's_order": {"agree": 1, "disagree": 0}, "mean_difference": 0.293, "mean_absolute_difference_as_percent_of_the_mean_size": 13.0, "mean_absolute_difference_in_changes_between_members_as_percent_of_their_mean_size": 11.8}}}, {"quantity": "the mean surface energy of its two faces, against free NH3 at 0 K, in J/m²", "methods_and_checks": ["Single points, in VASP unless another code is named, on r²SCAN+rVV10 structures that the learned potential PET-MAD searched, at 0 K with static nuclei. One-shot HSE06 is HSE06's energy and levels on r²SCAN+rVV10's orbitals, without self-consistency. r²SCAN+rVV10's adsorption energies of water, with no vibrations, against 10 heats measured on oxides' powders: 39% off on average (our mark is 25%), and 10 are too large in size; the changes between them are 59% off (mark 50%), and 26 of 33 go the right way. This missed our marks. r²SCAN+rVV10's adsorption energies of water and ammonia, with no vibrations, against 6 from thermal desorption off single faces of TiO2 and MgO: 24% off on average (our mark is 25%), and 5 are too large in size; the changes between them are 40% off (mark 50%), and 6 of 6 go the right way. This met our marks. r²SCAN+rVV10's surface energies with water, against 7 measured on powders: 62% off on average (our mark is 25%), and 0 are too large in size; the changes between them are 92% off (mark 50%), and 13 of 17 go the right way. This missed our marks. A search with twice the effort, from another seed, found a lower form, by over 0.02 J/m², in 3 of 34 films with an ending or moved ions that keep their phase. The largest gain was 0.09 J/m², or 8% of their mean surface energy. The records give the forms so found, but a film with no such start may have missed as much."], "members": [{"member": "1 × (NH3 taken up) on each face", "r²SCAN+rVV10": 1.224, "r²SCAN": 1.056, "PBEsol": 0.96, "LDA": 1.029, "one-shot HSE06": 0.958}, {"member": "3 × (NH3 taken up) on each face", "note": "Some of its molecules are on no cation, and its levels depend on how those are turned, so they aren't compared.", "r²SCAN+rVV10": 0.319, "r²SCAN": 0.288, "PBEsol": 0.194, "LDA": -0.016, "one-shot HSE06": 0.323}], "agreement": {"margin": 0.02, "all methods": {"on_each_member's_sign": {"agree": 1, "disagree": 0, "too_close_to_tell": 1}, "on_each_pair's_order": {"agree": 1, "disagree": 0}}, "r²SCAN against r²SCAN+rVV10": {"on_each_member's_sign": {"agree": 2, "disagree": 0}, "on_each_pair's_order": {"agree": 1, "disagree": 0}, "mean_difference": -0.0995, "mean_absolute_difference_as_percent_of_the_mean_size": 12.9, "mean_absolute_difference_in_changes_between_members_as_percent_of_their_mean_size": 15.1}, "PBEsol against r²SCAN+rVV10": {"on_each_member's_sign": {"agree": 2, "disagree": 0}, "on_each_pair's_order": {"agree": 1, "disagree": 0}, "mean_difference": -0.195, "mean_absolute_difference_as_percent_of_the_mean_size": 25.2, "mean_absolute_difference_in_changes_between_members_as_percent_of_their_mean_size": 15.4}, "LDA against r²SCAN+rVV10": {"on_each_member's_sign": {"agree": 1, "disagree": 0, "too_close_to_tell": 1}, "on_each_pair's_order": {"agree": 1, "disagree": 0}, "mean_difference": -0.265, "mean_absolute_difference_as_percent_of_the_mean_size": 34.3, "mean_absolute_difference_in_changes_between_members_as_percent_of_their_mean_size": 15.5}, "one-shot HSE06 against r²SCAN+rVV10": {"on_each_member's_sign": {"agree": 2, "disagree": 0}, "on_each_pair's_order": {"agree": 1, "disagree": 0}, "mean_difference": -0.131, "mean_absolute_difference_as_percent_of_the_mean_size": 17.5, "mean_absolute_difference_in_changes_between_members_as_percent_of_their_mean_size": 29.8}}}, {"quantity": "the film's energy over the compound's usual crystal, against free NH3 at 0 K, in meV per cation", "methods_and_checks": ["Single points, in VASP unless another code is named, on r²SCAN+rVV10 structures that the learned potential PET-MAD searched, at 0 K with static nuclei. One-shot HSE06 is HSE06's energy and levels on r²SCAN+rVV10's orbitals, without self-consistency. r²SCAN+rVV10's adsorption energies of water, with no vibrations, against 10 heats measured on oxides' powders: 39% off on average (our mark is 25%), and 10 are too large in size; the changes between them are 59% off (mark 50%), and 26 of 33 go the right way. This missed our marks. r²SCAN+rVV10's adsorption energies of water and ammonia, with no vibrations, against 6 from thermal desorption off single faces of TiO2 and MgO: 24% off on average (our mark is 25%), and 5 are too large in size; the changes between them are 40% off (mark 50%), and 6 of 6 go the right way. This met our marks. r²SCAN+rVV10's surface energies with water, against 7 measured on powders: 62% off on average (our mark is 25%), and 0 are too large in size; the changes between them are 92% off (mark 50%), and 13 of 17 go the right way. This missed our marks. A search with twice the effort, from another seed, found a lower form, by over 0.02 J/m², in 3 of 34 films with an ending or moved ions that keep their phase. The largest gain was 0.09 J/m², or 8% of their mean surface energy. The records give the forms so found, but a film with no such start may have missed as much."], "members": [{"member": "1 × (NH3 taken up) on each face", "r²SCAN+rVV10": 389.8, "r²SCAN": 356.0, "PBEsol": 330.8, "LDA": 338.5, "one-shot HSE06": 340.2}, {"member": "3 × (NH3 taken up) on each face", "note": "Some of its molecules are on no cation, and its levels depend on how those are turned, so they aren't compared.", "r²SCAN+rVV10": 127.3, "r²SCAN": 133.6, "PBEsol": 108.4, "LDA": 35.6, "one-shot HSE06": 156.0}], "agreement": {"margin": 3.0, "all methods": {"on_each_member's_sign": {"agree": 2, "disagree": 0}, "on_each_pair's_order": {"agree": 1, "disagree": 0}}, "r²SCAN against r²SCAN+rVV10": {"on_each_member's_sign": {"agree": 2, "disagree": 0}, "on_each_pair's_order": {"agree": 1, "disagree": 0}, "mean_difference": -13.8, "mean_absolute_difference_as_percent_of_the_mean_size": 7.8, "mean_absolute_difference_in_changes_between_members_as_percent_of_their_mean_size": 15.3}, "PBEsol against r²SCAN+rVV10": {"on_each_member's_sign": {"agree": 2, "disagree": 0}, "on_each_pair's_order": {"agree": 1, "disagree": 0}, "mean_difference": -38.9, "mean_absolute_difference_as_percent_of_the_mean_size": 15.1, "mean_absolute_difference_in_changes_between_members_as_percent_of_their_mean_size": 15.3}, "LDA against r²SCAN+rVV10": {"on_each_member's_sign": {"agree": 2, "disagree": 0}, "on_each_pair's_order": {"agree": 1, "disagree": 0}, "mean_difference": -71.5, "mean_absolute_difference_as_percent_of_the_mean_size": 27.7, "mean_absolute_difference_in_changes_between_members_as_percent_of_their_mean_size": 15.4}, "one-shot HSE06 against r²SCAN+rVV10": {"on_each_member's_sign": {"agree": 2, "disagree": 0}, "on_each_pair's_order": {"agree": 1, "disagree": 0}, "mean_difference": -10.5, "mean_absolute_difference_as_percent_of_the_mean_size": 15.1, "mean_absolute_difference_in_changes_between_members_as_percent_of_their_mean_size": 29.8}}}, {"quantity": "the energy of the change from the bare film, against free NH3 at 0 K, in eV for each (NH3 taken up)", "methods_and_checks": ["Single points, in VASP unless another code is named, on r²SCAN+rVV10 structures that the learned potential PET-MAD searched, at 0 K with static nuclei. One-shot HSE06 is HSE06's energy and levels on r²SCAN+rVV10's orbitals, without self-consistency. r²SCAN+rVV10's adsorption energies of water, with no vibrations, against 10 heats measured on oxides' powders: 39% off on average (our mark is 25%), and 10 are too large in size; the changes between them are 59% off (mark 50%), and 26 of 33 go the right way. This missed our marks. r²SCAN+rVV10's adsorption energies of water and ammonia, with no vibrations, against 6 from thermal desorption off single faces of TiO2 and MgO: 24% off on average (our mark is 25%), and 5 are too large in size; the changes between them are 40% off (mark 50%), and 6 of 6 go the right way. This met our marks. r²SCAN+rVV10's surface energies with water, against 7 measured on powders: 62% off on average (our mark is 25%), and 0 are too large in size; the changes between them are 92% off (mark 50%), and 13 of 17 go the right way. This missed our marks. A search with twice the effort, from another seed, found a lower form, by over 0.02 J/m², in 3 of 34 films with an ending or moved ions that keep their phase. The largest gain was 0.09 J/m², or 8% of their mean surface energy. The records give the forms so found, but a film with no such start may have missed as much."], "members": [{"member": "1 × (NH3 taken up) on each face", "r²SCAN+rVV10": -1.533, "r²SCAN": -1.388, "PBEsol": -1.313, "LDA": -1.608, "one-shot HSE06": -1.33}, {"member": "3 × (NH3 taken up) on each face", "note": "Some of its molecules are on no cation, and its levels depend on how those are turned, so they aren't compared.", "r²SCAN+rVV10": -1.211, "r²SCAN": -1.056, "PBEsol": -1.031, "LDA": -1.344, "one-shot HSE06": -0.935}], "agreement": {"margin": 0.03, "all methods": {"on_each_member's_sign": {"agree": 2, "disagree": 0}, "on_each_pair's_order": {"agree": 1, "disagree": 0}}, "r²SCAN against r²SCAN+rVV10": {"on_each_member's_sign": {"agree": 2, "disagree": 0}, "on_each_pair's_order": {"agree": 1, "disagree": 0}, "mean_difference": 0.15, "mean_absolute_difference_as_percent_of_the_mean_size": 10.9, "mean_absolute_difference_in_changes_between_members_as_percent_of_their_mean_size": 3.1}, "PBEsol against r²SCAN+rVV10": {"on_each_member's_sign": {"agree": 2, "disagree": 0}, "on_each_pair's_order": {"agree": 1, "disagree": 0}, "mean_difference": 0.2, "mean_absolute_difference_as_percent_of_the_mean_size": 14.6, "mean_absolute_difference_in_changes_between_members_as_percent_of_their_mean_size": 12.4}, "LDA against r²SCAN+rVV10": {"on_each_member's_sign": {"agree": 2, "disagree": 0}, "on_each_pair's_order": {"agree": 1, "disagree": 0}, "mean_difference": -0.104, "mean_absolute_difference_as_percent_of_the_mean_size": 7.6, "mean_absolute_difference_in_changes_between_members_as_percent_of_their_mean_size": 18.0}, "one-shot HSE06 against r²SCAN+rVV10": {"on_each_member's_sign": {"agree": 2, "disagree": 0}, "on_each_pair's_order": {"agree": 1, "disagree": 0}, "mean_difference": 0.239, "mean_absolute_difference_as_percent_of_the_mean_size": 17.5, "mean_absolute_difference_in_changes_between_members_as_percent_of_their_mean_size": 22.7}}}, {"quantity": "the mean surface energy of its two faces, against free HF and H2O at 0 K, in J/m²", "methods_and_checks": ["Single points, in VASP unless another code is named, on r²SCAN+rVV10 structures that the learned potential PET-MAD searched, at 0 K with static nuclei. One-shot HSE06 is HSE06's energy and levels on r²SCAN+rVV10's orbitals, without self-consistency. It hasn't been checked against measurements. A search with twice the effort, from another seed, found a lower form, by over 0.02 J/m², in 3 of 34 films with an ending or moved ions that keep their phase. The largest gain was 0.09 J/m², or 8% of their mean surface energy. The records give the forms so found, but a film with no such start may have missed as much."], "members": [{"member": "1 × (O replaced by 2 F) on each face", "r²SCAN+rVV10": 0.512, "r²SCAN": 0.294, "PBEsol": 0.294, "LDA": 0.42, "one-shot HSE06": 0.225}, {"member": "2 × (O replaced by 2 F) on each face", "r²SCAN+rVV10": -0.387, "r²SCAN": -0.583, "PBEsol": -0.474, "LDA": -0.437, "one-shot HSE06": -0.575}, {"member": "3 × (O replaced by 2 F) on each face", "note": "It lies on another cut of the crystal than the one that breaks the fewest bonds, on which it ended higher or left its phase. Its cut leaves part of a rumpled layer on each face, so each of its layers here joins parts of two. Like films may lie on either cut, and a difference between them can be mainly due to that. The bare film that its change counts from lies on another cut of the crystal, so that change includes rearranging the film from one cut to the other. Its cut leaves two unlike faces.", "r²SCAN+rVV10": -1.044, "r²SCAN": -1.21, "PBEsol": -1.009, "LDA": -1.116, "one-shot HSE06": -1.094}], "agreement": {"margin": 0.02, "all methods": {"on_each_member's_sign": {"agree": 3, "disagree": 0}, "on_each_pair's_order": {"agree": 3, "disagree": 0}}, "r²SCAN against r²SCAN+rVV10": {"on_each_member's_sign": {"agree": 3, "disagree": 0}, "on_each_pair's_order": {"agree": 3, "disagree": 0}, "mean_difference": -0.193, "mean_absolute_difference_as_percent_of_the_mean_size": 29.9, "mean_absolute_difference_in_changes_between_members_as_percent_of_their_mean_size": 3.3}, "PBEsol against r²SCAN+rVV10": {"on_each_member's_sign": {"agree": 3, "disagree": 0}, "on_each_pair's_order": {"agree": 3, "disagree": 0}, "mean_difference": -0.09, "mean_absolute_difference_as_percent_of_the_mean_size": 17.5, "mean_absolute_difference_in_changes_between_members_as_percent_of_their_mean_size": 16.3}, "LDA against r²SCAN+rVV10": {"on_each_member's_sign": {"agree": 3, "disagree": 0}, "on_each_pair's_order": {"agree": 3, "disagree": 0}, "mean_difference": -0.0713, "mean_absolute_difference_as_percent_of_the_mean_size": 11.0, "mean_absolute_difference_in_changes_between_members_as_percent_of_their_mean_size": 2.7}, "one-shot HSE06 against r²SCAN+rVV10": {"on_each_member's_sign": {"agree": 3, "disagree": 0}, "on_each_pair's_order": {"agree": 3, "disagree": 0}, "mean_difference": -0.175, "mean_absolute_difference_as_percent_of_the_mean_size": 27.0, "mean_absolute_difference_in_changes_between_members_as_percent_of_their_mean_size": 15.2}}}, {"quantity": "the film's energy over the compound's usual crystal, against free HF and H2O at 0 K, in meV per cation", "methods_and_checks": ["Single points, in VASP unless another code is named, on r²SCAN+rVV10 structures that the learned potential PET-MAD searched, at 0 K with static nuclei. One-shot HSE06 is HSE06's energy and levels on r²SCAN+rVV10's orbitals, without self-consistency. It hasn't been checked against measurements. A search with twice the effort, from another seed, found a lower form, by over 0.02 J/m², in 3 of 34 films with an ending or moved ions that keep their phase. The largest gain was 0.09 J/m², or 8% of their mean surface energy. The records give the forms so found, but a film with no such start may have missed as much."], "members": [{"member": "1 × (O replaced by 2 F) on each face", "r²SCAN+rVV10": 183.1, "r²SCAN": 135.2, "PBEsol": 137.6, "LDA": 161.8, "one-shot HSE06": 127.5}, {"member": "2 × (O replaced by 2 F) on each face", "r²SCAN+rVV10": -77.4, "r²SCAN": -119.2, "PBEsol": -85.2, "LDA": -86.6, "one-shot HSE06": -104.2}, {"member": "3 × (O replaced by 2 F) on each face", "note": "It lies on another cut of the crystal than the one that breaks the fewest bonds, on which it ended higher or left its phase. Its cut leaves part of a rumpled layer on each face, so each of its layers here joins parts of two. Like films may lie on either cut, and a difference between them can be mainly due to that. The bare film that its change counts from lies on another cut of the crystal, so that change includes rearranging the film from one cut to the other. Its cut leaves two unlike faces.", "r²SCAN+rVV10": -268.1, "r²SCAN": -300.8, "PBEsol": -240.3, "LDA": -283.5, "one-shot HSE06": -254.8}], "agreement": {"margin": 3.0, "all methods": {"on_each_member's_sign": {"agree": 3, "disagree": 0}, "on_each_pair's_order": {"agree": 3, "disagree": 0}}, "r²SCAN against r²SCAN+rVV10": {"on_each_member's_sign": {"agree": 3, "disagree": 0}, "on_each_pair's_order": {"agree": 3, "disagree": 0}, "mean_difference": -40.8, "mean_absolute_difference_as_percent_of_the_mean_size": 23.2, "mean_absolute_difference_in_changes_between_members_as_percent_of_their_mean_size": 3.4}, "PBEsol against r²SCAN+rVV10": {"on_each_member's_sign": {"agree": 3, "disagree": 0}, "on_each_pair's_order": {"agree": 3, "disagree": 0}, "mean_difference": -8.5, "mean_absolute_difference_as_percent_of_the_mean_size": 15.3, "mean_absolute_difference_in_changes_between_members_as_percent_of_their_mean_size": 16.2}, "LDA against r²SCAN+rVV10": {"on_each_member's_sign": {"agree": 3, "disagree": 0}, "on_each_pair's_order": {"agree": 3, "disagree": 0}, "mean_difference": -15.3, "mean_absolute_difference_as_percent_of_the_mean_size": 8.7, "mean_absolute_difference_in_changes_between_members_as_percent_of_their_mean_size": 2.7}, "one-shot HSE06 against r²SCAN+rVV10": {"on_each_member's_sign": {"agree": 3, "disagree": 0}, "on_each_pair's_order": {"agree": 3, "disagree": 0}, "mean_difference": -23.0, "mean_absolute_difference_as_percent_of_the_mean_size": 18.1, "mean_absolute_difference_in_changes_between_members_as_percent_of_their_mean_size": 15.3}}}, {"quantity": "the energy of the change from the bare film, against free HF and H2O at 0 K, in eV for each (O replaced by 2 F)", "methods_and_checks": ["Single points, in VASP unless another code is named, on r²SCAN+rVV10 structures that the learned potential PET-MAD searched, at 0 K with static nuclei. One-shot HSE06 is HSE06's energy and levels on r²SCAN+rVV10's orbitals, without self-consistency. It hasn't been checked against measurements. A search with twice the effort, from another seed, found a lower form, by over 0.02 J/m², in 3 of 34 films with an ending or moved ions that keep their phase. The largest gain was 0.09 J/m², or 8% of their mean surface energy. The records give the forms so found, but a film with no such start may have missed as much."], "members": [{"member": "1 × (O replaced by 2 F) on each face", "r²SCAN+rVV10": -3.186, "r²SCAN": -3.155, "PBEsol": -2.859, "LDA": -3.023, "one-shot HSE06": -3.032}, {"member": "2 × (O replaced by 2 F) on each face", "r²SCAN+rVV10": -2.635, "r²SCAN": -2.595, "PBEsol": -2.321, "LDA": -2.505, "one-shot HSE06": -2.443}, {"member": "3 × (O replaced by 2 F) on each face", "note": "It lies on another cut of the crystal than the one that breaks the fewest bonds, on which it ended higher or left its phase. Its cut leaves part of a rumpled layer on each face, so each of its layers here joins parts of two. Like films may lie on either cut, and a difference between them can be mainly due to that. The bare film that its change counts from lies on another cut of the crystal, so that change includes rearranging the film from one cut to the other. Its cut leaves two unlike faces.", "r²SCAN+rVV10": -2.265, "r²SCAN": -2.214, "PBEsol": -1.961, "LDA": -2.195, "one-shot HSE06": -2.03}], "agreement": {"margin": 0.03, "all methods": {"on_each_member's_sign": {"agree": 3, "disagree": 0}, "on_each_pair's_order": {"agree": 3, "disagree": 0}}, "r²SCAN against r²SCAN+rVV10": {"on_each_member's_sign": {"agree": 3, "disagree": 0}, "on_each_pair's_order": {"agree": 3, "disagree": 0}, "mean_difference": 0.0407, "mean_absolute_difference_as_percent_of_the_mean_size": 1.5, "mean_absolute_difference_in_changes_between_members_as_percent_of_their_mean_size": 2.2}, "PBEsol against r²SCAN+rVV10": {"on_each_member's_sign": {"agree": 3, "disagree": 0}, "on_each_pair's_order": {"agree": 3, "disagree": 0}, "mean_difference": 0.315, "mean_absolute_difference_as_percent_of_the_mean_size": 11.7, "mean_absolute_difference_in_changes_between_members_as_percent_of_their_mean_size": 2.5}, "LDA against r²SCAN+rVV10": {"on_each_member's_sign": {"agree": 3, "disagree": 0}, "on_each_pair's_order": {"agree": 3, "disagree": 0}, "mean_difference": 0.121, "mean_absolute_difference_as_percent_of_the_mean_size": 4.5, "mean_absolute_difference_in_changes_between_members_as_percent_of_their_mean_size": 10.1}, "one-shot HSE06 against r²SCAN+rVV10": {"on_each_member's_sign": {"agree": 3, "disagree": 0}, "on_each_pair's_order": {"agree": 3, "disagree": 0}, "mean_difference": 0.194, "mean_absolute_difference_as_percent_of_the_mean_size": 7.2, "mean_absolute_difference_in_changes_between_members_as_percent_of_their_mean_size": 8.8}}}, {"quantity": "the mean surface energy of its two faces, against free NH3 and H2O at 0 K, in J/m²", "methods_and_checks": ["Single points, in VASP unless another code is named, on r²SCAN+rVV10 structures that the learned potential PET-MAD searched, at 0 K with static nuclei. One-shot HSE06 is HSE06's energy and levels on r²SCAN+rVV10's orbitals, without self-consistency. It hasn't been checked against measurements. A search with twice the effort, from another seed, found a lower form, by over 0.02 J/m², in 3 of 34 films with an ending or moved ions that keep their phase. The largest gain was 0.09 J/m², or 8% of their mean surface energy. The records give the forms so found, but a film with no such start may have missed as much."], "members": [{"member": "1 × (O replaced by NH) on each face", "r²SCAN+rVV10": 2.388, "r²SCAN": 2.172, "PBEsol": 1.996, "LDA": 2.183, "one-shot HSE06": 2.011, "HSE06": 2.01}, {"member": "3 × (O replaced by NH) on each face", "r²SCAN+rVV10": 3.17, "r²SCAN": 2.968, "PBEsol": 2.721, "LDA": 2.961, "one-shot HSE06": 2.746, "HSE06": 2.745}, {"member": "1 × (3 O replaced by 2 N) on each face", "r²SCAN+rVV10": 3.861, "r²SCAN": 3.581, "PBEsol": 3.259, "LDA": 3.659, "one-shot HSE06": 3.275, "HSE06": 3.277}], "agreement": {"margin": 0.02, "all methods": {"on_each_member's_sign": {"agree": 3, "disagree": 0}, "on_each_pair's_order": {"agree": 3, "disagree": 0}}, "r²SCAN against r²SCAN+rVV10": {"on_each_member's_sign": {"agree": 3, "disagree": 0}, "on_each_pair's_order": {"agree": 3, "disagree": 0}, "mean_difference": -0.233, "mean_absolute_difference_as_percent_of_the_mean_size": 7.4, "mean_absolute_difference_in_changes_between_members_as_percent_of_their_mean_size": 5.3}, "PBEsol against r²SCAN+rVV10": {"on_each_member's_sign": {"agree": 3, "disagree": 0}, "on_each_pair's_order": {"agree": 3, "disagree": 0}, "mean_difference": -0.481, "mean_absolute_difference_as_percent_of_the_mean_size": 15.3, "mean_absolute_difference_in_changes_between_members_as_percent_of_their_mean_size": 14.3}, "LDA against r²SCAN+rVV10": {"on_each_member's_sign": {"agree": 3, "disagree": 0}, "on_each_pair's_order": {"agree": 3, "disagree": 0}, "mean_difference": -0.205, "mean_absolute_difference_as_percent_of_the_mean_size": 6.5, "mean_absolute_difference_in_changes_between_members_as_percent_of_their_mean_size": 0.5}, "one-shot HSE06 against r²SCAN+rVV10": {"on_each_member's_sign": {"agree": 3, "disagree": 0}, "on_each_pair's_order": {"agree": 3, "disagree": 0}, "mean_difference": -0.462, "mean_absolute_difference_as_percent_of_the_mean_size": 14.7, "mean_absolute_difference_in_changes_between_members_as_percent_of_their_mean_size": 14.2}, "HSE06 against r²SCAN+rVV10": {"on_each_member's_sign": {"agree": 3, "disagree": 0}, "on_each_pair's_order": {"agree": 3, "disagree": 0}, "mean_difference": -0.462, "mean_absolute_difference_as_percent_of_the_mean_size": 14.7, "mean_absolute_difference_in_changes_between_members_as_percent_of_their_mean_size": 14.0}}}, {"quantity": "the film's energy over the compound's usual crystal, against free NH3 and H2O at 0 K, in meV per cation", "methods_and_checks": ["Single points, in VASP unless another code is named, on r²SCAN+rVV10 structures that the learned potential PET-MAD searched, at 0 K with static nuclei. One-shot HSE06 is HSE06's energy and levels on r²SCAN+rVV10's orbitals, without self-consistency. It hasn't been checked against measurements. A search with twice the effort, from another seed, found a lower form, by over 0.02 J/m², in 3 of 34 films with an ending or moved ions that keep their phase. The largest gain was 0.09 J/m², or 8% of their mean surface energy. The records give the forms so found, but a film with no such start may have missed as much."], "members": [{"member": "1 × (O replaced by NH) on each face", "r²SCAN+rVV10": 727.2, "r²SCAN": 679.6, "PBEsol": 631.0, "LDA": 673.0, "one-shot HSE06": 645.6, "HSE06": 645.6}, {"member": "3 × (O replaced by NH) on each face", "r²SCAN+rVV10": 953.9, "r²SCAN": 910.7, "PBEsol": 841.4, "LDA": 898.8, "one-shot HSE06": 858.6, "HSE06": 858.7}, {"member": "1 × (3 O replaced by 2 N) on each face", "r²SCAN+rVV10": 1154.4, "r²SCAN": 1088.4, "PBEsol": 997.5, "LDA": 1101.1, "one-shot HSE06": 1012.0, "HSE06": 1012.8}], "agreement": {"margin": 3.0, "all methods": {"on_each_member's_sign": {"agree": 3, "disagree": 0}, "on_each_pair's_order": {"agree": 3, "disagree": 0}}, "r²SCAN against r²SCAN+rVV10": {"on_each_member's_sign": {"agree": 3, "disagree": 0}, "on_each_pair's_order": {"agree": 3, "disagree": 0}, "mean_difference": -52.3, "mean_absolute_difference_as_percent_of_the_mean_size": 5.5, "mean_absolute_difference_in_changes_between_members_as_percent_of_their_mean_size": 5.3}, "PBEsol against r²SCAN+rVV10": {"on_each_member's_sign": {"agree": 3, "disagree": 0}, "on_each_pair's_order": {"agree": 3, "disagree": 0}, "mean_difference": -122.0, "mean_absolute_difference_as_percent_of_the_mean_size": 12.9, "mean_absolute_difference_in_changes_between_members_as_percent_of_their_mean_size": 14.2}, "LDA against r²SCAN+rVV10": {"on_each_member's_sign": {"agree": 3, "disagree": 0}, "on_each_pair's_order": {"agree": 3, "disagree": 0}, "mean_difference": -54.2, "mean_absolute_difference_as_percent_of_the_mean_size": 5.7, "mean_absolute_difference_in_changes_between_members_as_percent_of_their_mean_size": 0.4}, "one-shot HSE06 against r²SCAN+rVV10": {"on_each_member's_sign": {"agree": 3, "disagree": 0}, "on_each_pair's_order": {"agree": 3, "disagree": 0}, "mean_difference": -106.0, "mean_absolute_difference_as_percent_of_the_mean_size": 11.3, "mean_absolute_difference_in_changes_between_members_as_percent_of_their_mean_size": 14.2}, "HSE06 against r²SCAN+rVV10": {"on_each_member's_sign": {"agree": 3, "disagree": 0}, "on_each_pair's_order": {"agree": 3, "disagree": 0}, "mean_difference": -106.0, "mean_absolute_difference_as_percent_of_the_mean_size": 11.2, "mean_absolute_difference_in_changes_between_members_as_percent_of_their_mean_size": 14.0}}}, {"quantity": "the energy of the change from the bare film, against free NH3 and H2O at 0 K, in eV for each (O replaced by NH)", "methods_and_checks": ["Single points, in VASP unless another code is named, on r²SCAN+rVV10 structures that the learned potential PET-MAD searched, at 0 K with static nuclei. One-shot HSE06 is HSE06's energy and levels on r²SCAN+rVV10's orbitals, without self-consistency. It hasn't been checked against measurements. A search with twice the effort, from another seed, found a lower form, by over 0.02 J/m², in 3 of 34 films with an ending or moved ions that keep their phase. The largest gain was 0.09 J/m², or 8% of their mean surface energy. The records give the forms so found, but a film with no such start may have missed as much."], "members": [{"member": "1 × (O replaced by NH) on each face", "r²SCAN+rVV10": 1.167, "r²SCAN": 1.201, "PBEsol": 1.089, "LDA": 1.068, "one-shot HSE06": 1.113, "HSE06": 1.115}, {"member": "3 × (O replaced by NH) on each face", "r²SCAN+rVV10": 0.993, "r²SCAN": 1.016, "PBEsol": 0.924, "LDA": 0.958, "one-shot HSE06": 0.939, "HSE06": 0.94}], "agreement": {"margin": 0.03, "all methods": {"on_each_member's_sign": {"agree": 2, "disagree": 0}, "on_each_pair's_order": {"agree": 1, "disagree": 0}}, "r²SCAN against r²SCAN+rVV10": {"on_each_member's_sign": {"agree": 2, "disagree": 0}, "on_each_pair's_order": {"agree": 1, "disagree": 0}, "mean_difference": 0.0285, "mean_absolute_difference_as_percent_of_the_mean_size": 2.6, "mean_absolute_difference_in_changes_between_members_as_percent_of_their_mean_size": 6.3}, "PBEsol against r²SCAN+rVV10": {"on_each_member's_sign": {"agree": 2, "disagree": 0}, "on_each_pair's_order": {"agree": 1, "disagree": 0}, "mean_difference": -0.0735, "mean_absolute_difference_as_percent_of_the_mean_size": 6.8, "mean_absolute_difference_in_changes_between_members_as_percent_of_their_mean_size": 5.2}, "LDA against r²SCAN+rVV10": {"on_each_member's_sign": {"agree": 2, "disagree": 0}, "on_each_pair's_order": {"agree": 1, "disagree": 0}, "mean_difference": -0.067, "mean_absolute_difference_as_percent_of_the_mean_size": 6.2, "mean_absolute_difference_in_changes_between_members_as_percent_of_their_mean_size": 36.8}, "one-shot HSE06 against r²SCAN+rVV10": {"on_each_member's_sign": {"agree": 2, "disagree": 0}, "on_each_pair's_order": {"agree": 1, "disagree": 0}, "mean_difference": -0.054, "mean_absolute_difference_as_percent_of_the_mean_size": 5.0, "mean_absolute_difference_in_changes_between_members_as_percent_of_their_mean_size": 0.0}, "HSE06 against r²SCAN+rVV10": {"on_each_member's_sign": {"agree": 2, "disagree": 0}, "on_each_pair's_order": {"agree": 1, "disagree": 0}, "mean_difference": -0.0525, "mean_absolute_difference_as_percent_of_the_mean_size": 4.9, "mean_absolute_difference_in_changes_between_members_as_percent_of_their_mean_size": 0.6}}}, {"quantity": "the mean surface energy of its two faces, against free O2 at 0 K, in J/m²", "methods_and_checks": ["Single points, in VASP unless another code is named, on r²SCAN+rVV10 structures that the learned potential PET-MAD searched, at 0 K with static nuclei. One-shot HSE06 is HSE06's energy and levels on r²SCAN+rVV10's orbitals, without self-consistency. It hasn't been checked against measurements. A search with twice the effort, from another seed, found a lower form, by over 0.02 J/m², in 3 of 34 films with an ending or moved ions that keep their phase. The largest gain was 0.09 J/m², or 8% of their mean surface energy. The records give the forms so found, but a film with no such start may have missed as much."], "members": [{"member": "1 × (O added as a peroxide) on each face", "r²SCAN+rVV10": 1.849, "r²SCAN": 1.666, "PBEsol": 1.479, "LDA": 1.527, "one-shot HSE06": 1.601, "HSE06": 1.593}, {"member": "3 × (O added as a peroxide) on each face", "r²SCAN+rVV10": 2.334, "r²SCAN": 2.233, "PBEsol": 1.903, "LDA": 1.715, "one-shot HSE06": 2.262}], "agreement": {"margin": 0.02, "all methods": {"on_each_member's_sign": {"agree": 2, "disagree": 0}, "on_each_pair's_order": {"agree": 1, "disagree": 0}}, "r²SCAN against r²SCAN+rVV10": {"on_each_member's_sign": {"agree": 2, "disagree": 0}, "on_each_pair's_order": {"agree": 1, "disagree": 0}, "mean_difference": -0.142, "mean_absolute_difference_as_percent_of_the_mean_size": 6.8, "mean_absolute_difference_in_changes_between_members_as_percent_of_their_mean_size": 16.9}, "PBEsol against r²SCAN+rVV10": {"on_each_member's_sign": {"agree": 2, "disagree": 0}, "on_each_pair's_order": {"agree": 1, "disagree": 0}, "mean_difference": -0.4, "mean_absolute_difference_as_percent_of_the_mean_size": 19.1, "mean_absolute_difference_in_changes_between_members_as_percent_of_their_mean_size": 12.6}, "LDA against r²SCAN+rVV10": {"on_each_member's_sign": {"agree": 2, "disagree": 0}, "on_each_pair's_order": {"agree": 1, "disagree": 0}, "mean_difference": -0.471, "mean_absolute_difference_as_percent_of_the_mean_size": 22.5, "mean_absolute_difference_in_changes_between_members_as_percent_of_their_mean_size": 61.2}, "one-shot HSE06 against r²SCAN+rVV10": {"on_each_member's_sign": {"agree": 2, "disagree": 0}, "on_each_pair's_order": {"agree": 1, "disagree": 0}, "mean_difference": -0.16, "mean_absolute_difference_as_percent_of_the_mean_size": 7.7, "mean_absolute_difference_in_changes_between_members_as_percent_of_their_mean_size": 36.3}}}, {"quantity": "the film's energy over the compound's usual crystal, against free O2 at 0 K, in meV per cation", "methods_and_checks": ["Single points, in VASP unless another code is named, on r²SCAN+rVV10 structures that the learned potential PET-MAD searched, at 0 K with static nuclei. One-shot HSE06 is HSE06's energy and levels on r²SCAN+rVV10's orbitals, without self-consistency. It hasn't been checked against measurements. A search with twice the effort, from another seed, found a lower form, by over 0.02 J/m², in 3 of 34 films with an ending or moved ions that keep their phase. The largest gain was 0.09 J/m², or 8% of their mean surface energy. The records give the forms so found, but a film with no such start may have missed as much."], "members": [{"member": "1 × (O added as a peroxide) on each face", "r²SCAN+rVV10": 570.8, "r²SCAN": 533.2, "PBEsol": 481.1, "LDA": 482.9, "one-shot HSE06": 526.6, "HSE06": 524.5}, {"member": "3 × (O added as a peroxide) on each face", "r²SCAN+rVV10": 711.7, "r²SCAN": 697.6, "PBEsol": 604.0, "LDA": 537.4, "one-shot HSE06": 718.3}], "agreement": {"margin": 3.0, "all methods": {"on_each_member's_sign": {"agree": 2, "disagree": 0}, "on_each_pair's_order": {"agree": 1, "disagree": 0}}, "r²SCAN against r²SCAN+rVV10": {"on_each_member's_sign": {"agree": 2, "disagree": 0}, "on_each_pair's_order": {"agree": 1, "disagree": 0}, "mean_difference": -25.8, "mean_absolute_difference_as_percent_of_the_mean_size": 4.0, "mean_absolute_difference_in_changes_between_members_as_percent_of_their_mean_size": 16.7}, "PBEsol against r²SCAN+rVV10": {"on_each_member's_sign": {"agree": 2, "disagree": 0}, "on_each_pair's_order": {"agree": 1, "disagree": 0}, "mean_difference": -98.7, "mean_absolute_difference_as_percent_of_the_mean_size": 15.4, "mean_absolute_difference_in_changes_between_members_as_percent_of_their_mean_size": 12.8}, "LDA against r²SCAN+rVV10": {"on_each_member's_sign": {"agree": 2, "disagree": 0}, "on_each_pair's_order": {"agree": 1, "disagree": 0}, "mean_difference": -131.0, "mean_absolute_difference_as_percent_of_the_mean_size": 20.4, "mean_absolute_difference_in_changes_between_members_as_percent_of_their_mean_size": 61.3}, "one-shot HSE06 against r²SCAN+rVV10": {"on_each_member's_sign": {"agree": 2, "disagree": 0}, "on_each_pair's_order": {"agree": 1, "disagree": 0}, "mean_difference": -18.8, "mean_absolute_difference_as_percent_of_the_mean_size": 4.0, "mean_absolute_difference_in_changes_between_members_as_percent_of_their_mean_size": 36.1}}}, {"quantity": "the energy of the change from the bare film, against free O2 at 0 K, in eV for each (O added as a peroxide)", "methods_and_checks": ["Single points, in VASP unless another code is named, on r²SCAN+rVV10 structures that the learned potential PET-MAD searched, at 0 K with static nuclei. One-shot HSE06 is HSE06's energy and levels on r²SCAN+rVV10's orbitals, without self-consistency. It hasn't been checked against measurements. A search with twice the effort, from another seed, found a lower form, by over 0.02 J/m², in 3 of 34 films with an ending or moved ions that keep their phase. The largest gain was 0.09 J/m², or 8% of their mean surface energy. The records give the forms so found, but a film with no such start may have missed as much."], "members": [{"member": "1 × (O added as a peroxide) on each face", "r²SCAN+rVV10": -0.085, "r²SCAN": 0.029, "PBEsol": -0.111, "LDA": -0.453, "one-shot HSE06": 0.161, "HSE06": 0.147}, {"member": "3 × (O added as a peroxide) on each face", "r²SCAN+rVV10": 0.347, "r²SCAN": 0.448, "PBEsol": 0.291, "LDA": -0.006, "one-shot HSE06": 0.565}], "agreement": {"margin": 0.03, "all methods": {"on_each_member's_sign": {"agree": 0, "disagree": 1, "too_close_to_tell": 1}, "on_each_pair's_order": {"agree": 1, "disagree": 0}}, "r²SCAN against r²SCAN+rVV10": {"on_each_member's_sign": {"agree": 1, "disagree": 0, "too_close_to_tell": 1}, "on_each_pair's_order": {"agree": 1, "disagree": 0}, "mean_difference": 0.108, "mean_absolute_difference_as_percent_of_the_mean_size": 49.8, "mean_absolute_difference_in_changes_between_members_as_percent_of_their_mean_size": 3.0}, "PBEsol against r²SCAN+rVV10": {"on_each_member's_sign": {"agree": 2, "disagree": 0}, "on_each_pair's_order": {"agree": 1, "disagree": 0}, "mean_difference": -0.041, "mean_absolute_difference_as_percent_of_the_mean_size": 19.0, "mean_absolute_difference_in_changes_between_members_as_percent_of_their_mean_size": 6.9}, "LDA against r²SCAN+rVV10": {"on_each_member's_sign": {"agree": 1, "disagree": 0, "too_close_to_tell": 1}, "on_each_pair's_order": {"agree": 1, "disagree": 0}, "mean_difference": -0.36, "mean_absolute_difference_as_percent_of_the_mean_size": 166.9, "mean_absolute_difference_in_changes_between_members_as_percent_of_their_mean_size": 3.5}, "one-shot HSE06 against r²SCAN+rVV10": {"on_each_member's_sign": {"agree": 1, "disagree": 1}, "on_each_pair's_order": {"agree": 1, "disagree": 0}, "mean_difference": 0.232, "mean_absolute_difference_as_percent_of_the_mean_size": 107.4, "mean_absolute_difference_in_changes_between_members_as_percent_of_their_mean_size": 6.5}}}]}